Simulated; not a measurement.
{"series": "Capture at the levels of v_Al in zinc-blende AlAs", "what_changes": "the charge", "about": "These values are gathered from the members' own records, and the series may have further members that aren't given here. A pair of members is compared in the methods that have both. The methods disagree on it if two put it in opposite orders, each by more than any stated margin, and it's otherwise too close to tell if one is within that margin. Signs are counted likewise. A percentage is null where the mean size is within the margin. Agreement between methods doesn't show that they're right.", "quantities": [{"quantity": "the level above the valence band, in eV", "methods_and_checks": ["DFT, in supercells of 120 to 224 sites, with the screened hybrid HSE06, r²SCAN with 1/ε∞ of exact exchange (DD-r²SCAN), the middle-range hybrid HISS and plain r²SCAN. Each has its own band edges and its own curves, along the line between the two charges' minima. A small v is a vacancy. HSE06's levels passed their lab check, missing 55 measured ones, mostly in Si, Ge and GaN, by 0.13 eV on average (10% of the gap), while HISS's and r²SCAN's failed it. HSE06's differences within a host missed by 0.14 eV, nearly their own mean size, its only three in oxides were about 0.4 eV too shallow, and no gate oxide or silicon nitride was checked."], "members": [{"member": "(+1/0)", "note": "Its own record has further notes. It's outside the gap in r²SCAN. The search for starts, in HSE06 or r²SCAN, met a state well under its own lowest v_Al(+1), at this charge or another, in which the host had rearranged further or another defect had formed. That state wasn't taken as a start.", "HSE06": 0.04, "HISS": 0.3, "r²SCAN": -0.13}, {"member": "(0/-1)", "note": "Its own record has further notes.", "HSE06": 0.73, "DD-r²SCAN": 0.84, "HISS": 0.94, "r²SCAN": 0.56}, {"member": "(-1/-2)", "note": "Its own record has further notes.", "HSE06": 1.04, "DD-r²SCAN": 1.17, "HISS": 1.29}, {"member": "(-2/-3)", "HSE06": 1.36, "DD-r²SCAN": 1.5, "HISS": 1.63, "r²SCAN": 1.18}]}, {"quantity": "the mean of the two charges' relaxation energies, in eV", "methods_and_checks": ["DFT, in supercells of 120 to 224 sites, with the screened hybrid HSE06, r²SCAN with 1/ε∞ of exact exchange (DD-r²SCAN), the middle-range hybrid HISS and plain r²SCAN. Each has its own band edges and its own curves, along the line between the two charges' minima. A small v is a vacancy. These missed their lab check: 20 in HSE06, mostly in GaN, were too large by 0.17 eV on average (53% of their mean), as an offset and not a factor, though changes within a host were good to 28%."], "members": [{"member": "(+1/0)", "note": "Its own record has further notes. r²SCAN's rests on an extended curve.", "HSE06": 0.2, "DD-r²SCAN": 0.21, "HISS": 0.26, "r²SCAN": 0.1}, {"member": "(0/-1)", "note": "Its own record has further notes.", "HSE06": 0.28, "HISS": 0.34, "r²SCAN": 0.2}, {"member": "(-1/-2)", "note": "Its own record has further notes.", "HSE06": 0.28, "HISS": 0.36, "r²SCAN": 0.19}, {"member": "(-2/-3)", "note": "r²SCAN's rests on an extended curve.", "HSE06": 0.32, "DD-r²SCAN": 0.33, "HISS": 0.37, "r²SCAN": 0.27}]}, {"quantity": "the classical barrier to capturing an electron, in eV, where the level is in the gap and the curves give one under 2.5", "methods_and_checks": ["DFT, in supercells of 120 to 224 sites, with the screened hybrid HSE06, r²SCAN with 1/ε∞ of exact exchange (DD-r²SCAN), the middle-range hybrid HISS and plain r²SCAN. Each has its own band edges and its own curves, along the line between the two charges' minima. A small v is a vacancy. These missed their lab check: half of 16 in HSE06 were 0.12 to 2.3 eV where the measured activation energy is under 0.09, so a high one doesn't show that the real capture is slow."], "members": [{"member": "(+1/0)", "note": "Its own record has further notes. HSE06's is over 2.5."}, {"member": "(0/-1)", "note": "Its own record has further notes. HSE06's, DD-r²SCAN's and HISS's rest on an extended curve."}, {"member": "(-1/-2)", "note": "Its own record has further notes. HSE06's is 0.5 to 1.2, by where the extension begins. HISS's rests on an extended curve. In HSE06 the range of the electron's barrier includes an extension from a point at which two orbitals seem to mix, which tends to be too high."}, {"member": "(-2/-3)", "HSE06": 0.09, "HISS": 0.08, "r²SCAN": 0.08}]}, {"quantity": "the classical barrier to capturing a hole, in eV, where the level is in the gap and the curves give one under 2.5", "methods_and_checks": ["DFT, in supercells of 120 to 224 sites, with the screened hybrid HSE06, r²SCAN with 1/ε∞ of exact exchange (DD-r²SCAN), the middle-range hybrid HISS and plain r²SCAN. Each has its own band edges and its own curves, along the line between the two charges' minima. A small v is a vacancy. These missed their lab check: half of 16 in HSE06 were 0.12 to 2.3 eV where the measured activation energy is under 0.09, so a high one doesn't show that the real capture is slow."], "members": [{"member": "(+1/0)", "note": "Its own record has further notes.", "HSE06": 0.04, "DD-r²SCAN": 0.0, "HISS": 0.0}, {"member": "(0/-1)", "note": "Its own record has further notes. HSE06's, DD-r²SCAN's, HISS's and r²SCAN's rest on an extended curve."}, {"member": "(-1/-2)", "note": "Its own record has further notes. HSE06's, DD-r²SCAN's and HISS's rest on an extended curve."}, {"member": "(-2/-3)", "note": "HSE06's, DD-r²SCAN's and HISS's rest on an extended curve."}]}]}